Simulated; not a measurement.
{"material": "amorphous Ge₃₉Sb₁₀Te₅₁", "family": "selector and phase-change alloys", "design": {"base": "Te", "second": "Ge", "second_percent": 39, "third": "Sb", "third_percent": 10, "fourth": null, "fourth_percent": 0}, "nominal_atomic_percent": {"Ge": 39.0, "Sb": 10.0, "Te": 51.0}, "method": "One cell of this glass, which learned potentials quenched from the melt and DFT then relaxed. One cell's values scatter about the glass's. The melts were cooled under a load, which was chosen to bring six trial glasses near their measured densities. So fast a quench leaves more disorder than a real glass has, and the composition may really crystallise or unmix. The cells were relaxed in r²SCAN+rVV10 at one k-point, without spin, first by VASP and then more tightly by our DFT code, which moved this cell's atoms by up to 0.67 Å. The density, the neighbours, the spectrum and HSE06's levels are our DFT code's, of the cells as it left them. The moduli, the formation energy and any dielectric constant are VASP's, of the cells as VASP had left them. A cell counts as relaxed if no force is over 0.15 eV/Å. A learned potential proposes how the ions follow a strain or a field, and directions in which it slides are pinned. That can leave one cell's modulus a fifth too high. The moduli are Voigt's averages, an upper bound. Neighbours are counted within 0.4 Å of the sum of their covalent radii but not across four-membered rings, and their means are over the atoms. The mean bond length averages each kind of bond's median. The formation energy is from the elements' crystals and molecules, whose runs had their own cutoff and k-meshes, with no correction. The electrons' responses are plain r²SCAN's. The spectrum is our DFT code's, of independent electrons on a 2×2×2 mesh, with the empty bands raised by HSE06's shift. Tauc's line is fitted where α is 100,000 to 400,000 per cm. The index is at 1550 nm, from that spectrum alone. The index leaves out the defects' absorption, below the Tauc gap or under 0.25 eV in r²SCAN. A nearly gapless cell's index can be a fifth from the others'. In plain r²SCAN this cell's gap is 0.33 eV at Γ, but 0.11 eV on the spectrum's mesh, so a gap at Γ overstates its band gap.", "check_against_measurements": {"summary": "Against measurements on chalcogenide films and glasses, this method's mean error, and its root-mean-square error in a change, were: density 3% low and 4% (32 cases, and 1 with no value); Young's modulus 14% low and 20% (32 cases); index 7% high and 11% (18 cases); dielectric constant κ 4% high and 24% (8 cases, and 2 with no value); Tauc gap 22% low and 29% (27 cases). Over amorphous materials of all sorts, they were 1% high and 2% for 50 bond lengths, and 1% high and 13% for 53 coordination numbers. Between like materials the Tauc gap did no better than predicting no change. There were too few cases to judge dielectric constant κ. No formation energy or thermal conductivity was compared. The check didn't have our DFT code's relaxation, spectra and levels, so the errors with those are untested.", "properties": {"density": {"bar": "met", "least_change_taken_as_resolved": "10%"}, "Young's modulus": {"bar": "missed, with an error in a change of 20%, against a bar of 13% and 44% for predicting no change", "least_change_taken_as_resolved": "22%"}, "refractive index": {"bar": "missed, with an error in a change of 11%, against a bar of 3.5% and 22% for predicting no change", "least_change_taken_as_resolved": "13%"}, "mean bond length": {"bar": "missed, with an error in a change of 2.7% among films, against a bar of 2% and 22% for predicting no change", "least_change_taken_as_resolved": "4%"}, "mean coordination number": {"bar": "missed, with an error in a change of 13% (15% among films), against a bar of 10% and 69% for predicting no change", "least_change_taken_as_resolved": "17%"}}, "failed": {"Tauc gap, between like materials": "an error in a change of 29%, against a bar of 9% and 24% for predicting no change"}}, "atoms_in_the_cell": {"Ge": 39, "Sb": 10, "Te": 51}, "density_g_per_cm3": 5.729, "youngs_modulus_gpa": null, "mean_coordination": 2.92, "mean_bond_length_angstrom": 2.765, "formation_energy_ev_per_atom": 0.055, "refractive_index": 5.313, "tauc_gap_ev": 0.35, "bulk_modulus_gpa": null, "shear_modulus_gpa": null, "hse06_gap_between_levels_at_gamma_ev": 0.497, "failures": ["It gave no response to a field. As VASP had left it, its gap in r²SCAN is under 0.25 eV, which is too narrow for a finite field."], "structure_from_the_learned_potential": {"cubic_cell_side_angstrom": 14.5, "positions_angstrom": {"Ge": [[9.538, 6.944, 8.662], [10.443, 6.448, 0.332], [0.244, 2.325, 4.68], [10.927, 0.642, 11.269], [4.3, 2.414, 10.742], [3.976, 4.168, 0.054], [14.452, 10.631, 1.196], [9.929, 9.956, 2.587], [7.66, 5.089, 5.728], [7.466, 8.994, 4.936], [9.986, 10.459, 5.829], [1.246, 12.756, 8.15], [1.368, 14.007, 2.237], [1.927, 7.013, 10.632], [5.505, 3.529, 12.612], [11.976, 10.774, 8.814], [0.094, 5.547, 0.267], [13.462, 6.995, 8.104], [10.259, 10.394, 12.783], [8.855, 2.982, 8.6], [0.571, 0.148, 12.086], [12.338, 14.323, 6.148], [8.63, 13.548, 7.676], [7.952, 2.7, 1.392], [11.033, 13.072, 12.8], [11.669, 2.99, 13.952], [7.437, 2.357, 13.472], [4.515, 12.331, 5.247], [3.893, 8.802, 4.065], [4.322, 9.249, 7.744], [6.662, 0.032, 13.286], [6.149, 11.49, 11.356], [0.132, 4.917, 4.131], [3.054, 8.587, 12.296], [8.201, 8.843, 12.715], [4.523, 2.248, 3.682], [13.217, 14.309, 1.686], [2.602, 7.81, 2.075], [1.159, 1.823, 13.939]], "Sb": [[4.89, 13.038, 9.614], [6.303, 13.366, 1.174], [5.975, 5.901, 11.494], [14.326, 12.406, 5.503], [1.66, 4.174, 8.032], [8.352, 0.359, 2.617], [4.348, 0.947, 7.202], [11.641, 4.345, 6.295], [6.609, 9.29, 0.391], [14.418, 10.519, 11.584]], "Te": [[6.787, 9.13, 10.534], [0.773, 8.804, 9.015], [9.708, 6.954, 5.924], [2.566, 10.212, 5.863], [10.2, 3.964, 1.744], [14.407, 5.319, 10.114], [5.371, 7.375, 5.741], [3.867, 5.947, 9.248], [0.295, 8.718, 3.253], [12.647, 9.844, 6.443], [1.881, 4.069, 12.78], [9.407, 2.831, 11.84], [4.239, 0.069, 12.142], [13.766, 2.436, 7.19], [13.184, 1.971, 11.441], [9.281, 2.765, 5.809], [2.031, 0.756, 8.973], [2.393, 11.613, 1.91], [13.437, 12.835, 9.558], [10.572, 0.198, 0.349], [0.745, 8.578, 13.649], [6.157, 4.161, 2.584], [12.4, 5.642, 13.119], [5.68, 10.655, 3.396], [4.749, 11.195, 13.525], [8.454, 11.494, 0.734], [4.112, 3.527, 6.118], [1.84, 14.464, 4.824], [4.518, 6.888, 13.831], [2.449, 5.236, 2.849], [10.648, 0.624, 8.645], [11.475, 9.295, 0.402], [12.389, 1.324, 3.894], [13.774, 12.738, 13.578], [11.951, 9.104, 10.972], [1.01, 6.379, 6.286], [7.308, 5.415, 8.503], [8.179, 13.172, 11.643], [6.325, 0.418, 4.683], [13.014, 6.653, 2.726], [13.971, 2.95, 1.148], [12.792, 12.012, 3.023], [8.816, 6.323, 12.551], [11.108, 4.696, 9.048], [9.4, 11.042, 8.561], [6.373, 1.523, 9.134], [9.981, 13.137, 5.317], [3.181, 1.18, 1.078], [2.741, 11.268, 9.887], [8.326, 7.759, 2.594], [6.102, 11.32, 7.258]]}}, "structure_relaxed_by_dft": {"cubic_cell_side_angstrom": 14.519, "positions_angstrom": {"Ge": [[10.205, 6.979, 8.627], [10.337, 6.523, 0.285], [0.211, 2.161, 4.569], [10.929, 0.498, 10.987], [4.277, 2.573, 10.812], [4.122, 4.024, 0.089], [14.448, 10.531, 1.374], [9.929, 9.764, 2.738], [8.103, 5.811, 5.547], [7.299, 9.069, 4.926], [9.843, 10.048, 5.899], [1.227, 12.873, 8.159], [1.418, 14.012, 2.269], [2.058, 6.745, 10.773], [5.627, 3.607, 12.63], [12.058, 10.836, 8.928], [0.07, 5.486, 0.431], [13.504, 7.026, 8.297], [10.339, 10.596, 12.888], [8.662, 3.428, 8.346], [0.646, 0.125, 12.183], [11.807, 13.996, 5.943], [8.533, 13.367, 7.803], [7.963, 2.708, 1.276], [11.432, 13.04, 12.774], [11.641, 2.999, 13.812], [7.559, 2.378, 13.353], [4.241, 12.253, 5.165], [3.782, 8.776, 4.215], [4.081, 9.567, 7.956], [6.807, 0.035, 13.274], [6.106, 11.59, 11.298], [14.432, 4.885, 4.268], [3.174, 8.437, 12.356], [8.222, 9.084, 12.516], [4.689, 2.331, 3.516], [13.086, 14.362, 1.714], [2.541, 7.74, 2.202], [1.221, 1.805, 14.131]], "Sb": [[4.871, 13.326, 9.692], [6.412, 13.383, 1.154], [6.065, 5.99, 11.591], [14.137, 12.359, 5.601], [1.488, 4.063, 8.065], [8.365, 0.431, 2.605], [4.285, 1.016, 7.115], [11.64, 4.029, 5.995], [6.707, 9.322, 0.249], [0.106, 10.394, 11.65]], "Te": [[6.699, 9.279, 10.342], [1.023, 8.689, 9.21], [10.554, 7.057, 5.897], [2.339, 10.297, 5.907], [10.174, 4.006, 1.647], [14.431, 5.172, 10.23], [5.298, 7.508, 5.962], [3.978, 5.69, 9.342], [0.262, 8.641, 3.406], [12.812, 9.778, 6.658], [1.929, 4.025, 12.97], [9.464, 2.869, 11.691], [4.318, 0.16, 12.286], [13.832, 2.31, 7.123], [13.201, 1.839, 11.513], [8.84, 3.121, 5.6], [2.075, 0.83, 9.026], [2.395, 11.551, 2.007], [13.432, 12.939, 9.656], [10.607, 0.023, 0.351], [0.866, 8.56, 13.75], [6.151, 4.269, 2.423], [12.422, 5.669, 13.226], [5.61, 10.564, 3.376], [4.823, 11.161, 13.554], [8.539, 11.489, 0.845], [3.715, 3.457, 5.736], [1.787, 14.356, 4.905], [4.614, 6.82, 13.977], [2.265, 5.174, 2.893], [10.623, 0.607, 8.155], [11.481, 9.325, 0.491], [12.176, 1.319, 3.985], [13.97, 12.723, 13.767], [12.094, 9.17, 11.072], [0.916, 6.383, 6.37], [7.633, 6.0, 8.355], [8.246, 13.141, 11.605], [6.154, 0.397, 4.545], [12.973, 6.646, 2.728], [13.868, 2.858, 1.178], [12.68, 12.005, 3.128], [8.962, 6.589, 12.366], [11.328, 4.466, 8.766], [9.463, 10.852, 8.709], [6.288, 1.889, 9.003], [9.457, 12.868, 5.254], [3.388, 1.304, 1.292], [2.807, 11.45, 9.892], [8.299, 7.636, 2.72], [5.899, 11.518, 7.235]]}}, "structure_as_vasp_had_left_it": {"cubic_cell_side_angstrom": 14.51, "positions_angstrom": {"Ge": [[10.027, 6.986, 8.643], [10.309, 6.479, 0.303], [0.24, 2.185, 4.602], [11.02, 0.463, 11.009], [4.285, 2.47, 10.901], [4.038, 4.024, 0.226], [14.407, 10.555, 1.318], [9.944, 9.75, 2.694], [8.033, 5.714, 5.565], [7.332, 9.078, 4.839], [9.811, 10.088, 5.774], [1.226, 12.958, 8.108], [1.421, 14.122, 2.432], [2.043, 6.792, 10.778], [5.563, 3.528, 12.762], [12.006, 10.793, 8.844], [0.062, 5.472, 0.361], [13.56, 6.979, 8.229], [10.256, 10.544, 12.844], [8.726, 3.311, 8.37], [0.618, 0.104, 12.07], [11.851, 14.013, 5.983], [8.501, 13.385, 7.774], [7.923, 2.707, 1.344], [11.349, 13.011, 12.826], [11.621, 2.961, 13.825], [7.547, 2.329, 13.415], [4.229, 12.33, 5.074], [3.79, 8.777, 4.205], [4.034, 9.641, 7.951], [6.795, 14.496, 13.302], [6.075, 11.523, 11.291], [14.437, 4.889, 4.277], [3.215, 8.533, 12.312], [8.143, 8.997, 12.55], [4.327, 2.385, 3.641], [13.166, 14.363, 1.738], [2.573, 7.71, 2.169], [1.198, 1.772, 13.991]], "Sb": [[4.88, 13.317, 9.692], [6.423, 13.372, 1.214], [6.022, 5.858, 11.637], [14.118, 12.325, 5.562], [1.688, 4.081, 8.011], [8.369, 0.436, 2.667], [4.463, 1.095, 7.182], [11.681, 4.08, 6.057], [6.64, 9.261, 0.329], [0.052, 10.372, 11.544]], "Te": [[6.678, 9.197, 10.346], [1.048, 8.708, 9.144], [10.425, 7.095, 5.91], [2.343, 10.345, 5.86], [10.175, 3.993, 1.695], [14.451, 5.213, 10.156], [5.353, 7.569, 5.973], [3.979, 5.717, 9.347], [0.287, 8.639, 3.341], [12.841, 9.822, 6.529], [1.915, 4.036, 12.904], [9.423, 2.762, 11.689], [4.282, 0.068, 12.316], [13.862, 2.38, 7.155], [13.21, 1.906, 11.449], [8.904, 3.037, 5.61], [2.126, 0.914, 9.055], [2.347, 11.67, 1.964], [13.382, 12.89, 9.618], [10.63, 0.035, 0.415], [0.883, 8.593, 13.696], [6.024, 4.196, 2.436], [12.373, 5.65, 13.189], [5.604, 10.557, 3.313], [4.786, 11.137, 13.558], [8.537, 11.441, 0.821], [4.202, 3.707, 6.107], [2.009, 14.486, 5.023], [4.593, 6.842, 13.941], [2.28, 5.132, 2.865], [10.614, 0.625, 8.228], [11.481, 9.287, 0.443], [12.219, 1.328, 3.98], [13.914, 12.743, 13.708], [12.041, 9.104, 10.971], [1.03, 6.398, 6.323], [7.537, 5.842, 8.338], [8.221, 13.058, 11.624], [6.058, 0.446, 4.49], [12.973, 6.627, 2.71], [13.903, 2.842, 1.138], [12.636, 11.998, 3.099], [8.903, 6.508, 12.363], [11.305, 4.541, 8.82], [9.409, 10.833, 8.609], [6.445, 1.742, 9.202], [9.495, 12.942, 5.243], [3.322, 1.201, 1.077], [2.754, 11.488, 9.859], [8.31, 7.606, 2.663], [5.861, 11.599, 7.18]]}}, "notes_on_the_results": {"why_null": "Values of youngs_modulus_gpa, bulk_modulus_gpa and shear_modulus_gpa that aren't known to be sound are left out."}, "run_times": ["melt and quench on a learned NEP in LAMMPS, and an anneal on PET-MAD-S 1.6, 6 runs (100 atoms): 654 to 858 s each on 4 vCPUs (Intel Xeon).", "r²SCAN+rVV10 relaxation in our DFT code, 6 runs (100 atoms): 60 to 149 s each on 8 vCPUs (AMD EPYC).", "r²SCAN optical spectrum and HSE06 levels in our DFT code, 6 runs (100 atoms): 109 to 173 s each on 16 vCPUs (AMD EPYC)."]}